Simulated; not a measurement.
{"formula": "CeCo5P3", "space_group": "Pnma", "property": "magnetic ground state among collinear orders", "method": {"name": "r²SCAN", "program": "dft", "known_error": "On insulators without a U in our tests, it told rightly whether a magnet has a net moment or is an antiferromagnet in 124 of 135, missed measured ordered moments by 0.4 μB on average, and gave an order to 9 of 22 that really have none. Its competing phases and elements may have used any of our builds. Put on one zero, their energies agreed within 0.13 meV per atom in nine of ten, but about one magnetic run in fifty ended in another state."}, "notes": ["The moments are spins alone, and a site's is that within a sphere whose radius is about 0.4 of its atom's shortest bond.", "A label such as Co1 counts that element's sites, in the structure's order.", "r²SCAN leaves the 4f electron of trivalent Ce at the Fermi level, which can make an insulator a metal. A partly filled 4f shell has several states in r²SCAN, and a calculation can end in one that is up to 0.1 eV per atom above the lowest.", "r²SCAN's large moments can open a gap in a chalcogenide or pnictide of Fe, Co or Ni that is really a metal, as FeSe is, though a real gap may also be over twice as wide."], "caution": "Some of these results are doubtful; see the notes after them.", "values": {"magnetic_order": "antiferromagnetic", "kind_of_order_is_decided_in_this_method": true, "net_moment_μB_per_formula_unit": 0.0, "site_moments_μB": {"Ce": [0.11, -0.11], "Co1": [0.83, -0.83], "Co2": [0.38, -0.38], "Co3": [0.36, -0.36], "Co4": [0.82, -0.82], "Co5": [1.54, -1.54]}, "list_of_orders": [{"order": "the ground state's order (spins opposed in all of the Co3–Co3 pairs at 2.50 Å, none of the Co1–Co4 pairs at 2.54 Å, all of the Co4–Co4 pairs at 2.73 Å, none of the Co4–Co5 pairs at 2.75 Å, none of the Co1–Co3 pairs at 3.61 Å and none of the Co1–Co4 pairs at 4.10 Å)", "energy_meV_per_magnetic_atom": -15.0}, {"order": "spins opposed in all of the Co3–Co3 pairs at 2.50 Å, none of the Co1–Co4 pairs at 2.54 Å, all of the Co4–Co4 pairs at 2.73 Å, none of the Co4–Co5 pairs at 2.75 Å, all of the Co1–Co3 pairs at 3.61 Å and all of the Co1–Co4 pairs at 4.10 Å", "energy_meV_per_magnetic_atom": -13.5}, {"order": "spins opposed in all of the Co3–Co3 pairs at 2.50 Å, none of the Co1–Co4 pairs at 2.54 Å, half of the Co4–Co4 pairs at 2.73 Å, none of the Co4–Co5 pairs at 2.75 Å, half of the Co1–Co3 pairs at 3.61 Å and half of the Co1–Co4 pairs at 4.10 Å (0.3 to 1.6 μB on only 7/8 of the Co)", "energy_meV_per_magnetic_atom": -6.5}, {"order": "parallel spins", "energy_meV_per_magnetic_atom": 0}]}, "structure": {"cell": {"a": 11.687, "b": 3.707, "c": 10.293}, "sites": [["Ce", "4c", 0.2009, 0.25, 0.0825], ["Co", "4c", 0.1744, 0.25, 0.7793], ["Co", "4c", 0.1976, 0.25, 0.3844], ["Co", "4c", 0.4328, 0.25, 0.9684], ["Co", "4c", 0.4867, 0.25, 0.5928], ["Co", "4c", 0.4919, 0.25, 0.2099], ["P", "4c", 0.1117, 0.25, 0.5813], ["P", "4c", 0.3657, 0.25, 0.7768], ["P", "4c", 0.3937, 0.25, 0.3935]], "relaxed_in": "r²SCAN", "starting_structure": "a calculated one from the Materials Project"}, "ground_state": {"method": "r²SCAN", "program": "dft", "energy_above_hull_meV_per_atom": 0}, "notes_on_the_results": {"notes": ["By their coarse meshes of k-points, the list's energies can be several meV off.", "Spins are parallel out to 2.56 Å, and opposed in all of the Co4–Co4 pairs at 2.68 Å and in none of the Co4–Co5 pairs at 2.76 Å. That leaves out the Co atoms with smaller moments.", "This is the lowest state found from 93 collinear starts. The list's distances and energies, per magnetic atom, are from rougher runs with fewer k-points, on the structure relaxed from parallel spins. With the two compared states relaxed and with the full k-points, this state lies 19.1 meV per magnetic atom below parallel spins. The list leaves out further states, from +3.3 up. The atoms that count as magnetic here are 3/5 of the Co."]}}